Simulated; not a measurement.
{"formula": "Mg5Pd6Cu", "space_group": "Immm", "property": "Bader charges", "method": {"name": "r²SCAN, with Bader's analysis of the density", "program": "our DFT code", "known_error": "In our tests on over 100 crystals, our DFT code's and VASP's mean charges of an element differed by 0.01 e in the median, and by about 0.3 e at most, in perchlorates, where our DFT code's match a calculation with all the electrons."}, "notes": ["Sites are numbered by element in the order of the structure's list, and are given only where an element's atoms differ by 0.05 e or more.", "A Bader charge is not an oxidation state: in a salt it's usually smaller, and in an alloy it also counts how the atoms share the space.", "Our own script averages the atoms' charges, and gives any maximum of the density on a bond between two like atoms of a non-metal or metalloid to those atoms.", "Electrons between the atoms, as in an electride, count as an atom's unless the density has a maximum there."], "structure": {"cell": {"a": 4.467, "b": 6.071, "c": 13.419}, "sites": [["Mg", "2a", 0, 0, 0], ["Mg", "4i", 0, 0, 0.3334], ["Mg", "4j", 0.5, 0, 0.166], ["Pd", "4h", 0, 0.2435, 0.5], ["Pd", "8l", 0, 0.2537, 0.1645], ["Cu", "2d", 0.5, 0, 0.5]], "relaxed_in": "r²SCAN", "starting_structure": "a calculated one from the Alexandria database"}, "values": {"mean_charges_e": {"Mg": 1.59, "Pd": -1.33, "Cu": 0.06}, "charges_of_unlike_sites_e": {"Pd1": -1.2, "Pd2": -1.39}, "mean_basin_volumes_Å3": {"Mg": 5.4, "Pd": 23.7, "Cu": 12.9}}, "ground_state": {"method": "r²SCAN", "program": "our DFT code", "energy_above_hull_meV_per_atom": 6, "magnetic_order": "none"}, "run_times": {"this_property": ["Our DFT code, r²SCAN single point with Bader charges (12 atoms, 480 k-points): 30 s on 4 vCPUs (AMD EPYC)."]}}